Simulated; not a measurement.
{"molecule": "Ga(MeCp)", "what": "How (methylcyclopentadienyl)gallium ionises, takes up an electron and breaks into ions, in the gas", "formula": "C6H7Ga", "ligands": {"MeCp": "methylcyclopentadienyl"}, "about": "Each species is calculated as one molecule in vacuum, in its lowest form found. Molecules are chosen to fill series, and some have never been made.", "series": ["The ions of M(MeCp), in the gas", "The ions of GaX, in the gas", "The ions of Ga(MeCp)Meₙ, in the gas", "Ions by the loss of MeCp from M(MeCp), in the gas", "Ions by the loss of X from GaX, in the gas", "Ions by the loss of MeCp from Ga(MeCp)Meₙ, in the gas"], "method": {"program": "PySCF 2.15.1, with density fitting. Our own code converges most of its orbitals, by direct minimisation, moves the atoms, and does some of its sums in a faster order.", "structures": "Relaxed in ωB97X-D3(BJ) and def2-TZVP (def2-SVP on C and H past 12 atoms), with core potentials beyond Kr, and with diffuse s and p functions for an anion. Differences of its forces gave the harmonic vibrations. Hirshfeld's charges and spins rest on spherical, spin-restricted Hartree–Fock atoms in their ground configurations, with fractional fillings.", "search": "A neutral's shapes, conformers and spins were searched with the learned potential OrbMol-v2, and then with DFT. Each ion was relaxed in its likely spins, first in def2-SVP, from the neutral's structure, from forms that the potential proposed and, with up to 8 atoms, from stretched and bent ones. It's the lowest form that any start reached, even if its bonds changed. Other isomers weren't searched for, and may lie lower.", "energies": "Differences of single points on those structures, with all electrons and scalar relativity (X2C), in x2c-TZVPPall with diffuse s, p and d functions (on H, x2c-TZVPall with a diffuse s). Each electronic state is the lowest found in ωB97X-D3(BJ), and the other methods start from it. Open shells are unrestricted, and so is a singlet where that was found to lower it. The main method is ωB97M-V, whose VV10 term is added after convergence, and B2GP-PLYP is a double hybrid. Each species has the spin that is lowest in ωB97M-V, unless all three other functionals put another lower. PBE0, and r²SCAN more so, tend to spread a hole or an extra electron too widely, which makes such ions too stable. An anion counts only if it holds its electron, in ωB97M-V and at its own structure, since the energy of one that doesn't depends on the basis.", "CCSD(T)": "On BHandHLYP's determinant of the same state, in x2c-QZVPPall with diffuse s to f functions (on H, x2c-TZVPPall with diffuse s and p). The empty orbitals are cut to the natural ones with fillings over about 10⁻⁴, and MP2 adds the rest. The valence is correlated, with the outer core of groups 1 to 12 and the filled d shell of groups 13 and 14. It isn't extrapolated to a complete basis.", "shared_terms": "Every method's value includes the same spin–orbit shift, from two-component X2C with Boettger's screening, in a split-valence basis, with 30% exact and 70% non-collinear Slater exchange, whose spin part is scaled where a transition metal's spin would otherwise change. In tests that scaling itself lowered a state by up to 0.14 eV (2% of an ionisation energy), and which states had it isn't recorded. The shift can also miss much of a degenerate level's lowering, which matters most in small radicals of heavy metals. Adiabatic values and thresholds are for 0 K, with the same unscaled zero-point energies. Vertical ones have none. An affinity is positive where the anion lies below the neutral.", "neutrals_whose_search_was_refined_in_PBE0-D3(BJ)_in_dft": ["Ga(MeCp)", "MeCp"]}, "checks_against_measurements": ["On 58 measured vertical ionisation energies of main-group molecules (all closed-shell, and mostly halides, hydrides and organics), ωB97M-V is off by a mean of 0.14 eV (1.3%), which passes the limit of 3% that was set beforehand, as do its trends. It had no case like this one, so this counts as unchecked.", "On 34 measured adiabatic ionisation energies of main-group molecules (mostly small hydrides, halides and alkyls, and none of Ga, In, Sn or Zn), ωB97M-V is off by a mean of 0.16 eV (1.6%), which passes the limit of 3% that was set beforehand, as do its trends. It had no case like this one, so this counts as unchecked.", "On 16 measured thresholds of dissociative ionisation (of halomethanes, three hydrides and three carbonyls), ωB97M-V is off by a mean of 0.25 eV (2.1%), which passes the limit of 3% that was set beforehand, as do its trends. It had no case like this one, so this counts as unchecked.", "Vertical affinities and the other thresholds have no check of their own."], "check_of_the_search": "120 of these molecules, of up to 25 atoms, were drawn at random and calculated again from other starts, with twice the search. Of 63 main-group ones, 59 kept their ionisation energies and adiabatic affinity within 0.05 eV (about 0.5% of an ionisation energy), and in 1 a value changed by over 0.2 eV or only one search found the ion. Of 57 with a transition metal, 54 kept their ionisation energies and adiabatic affinity within 0.05 eV (about 0.5% of an ionisation energy), and in none a value changed by over 0.2 eV or only one search found the ion.", "check_in_a_second_code": "Psi4 1.11 repeated ωB97M-V's single points for 56 small molecules drawn at random, from its own first guess and with no search for the electronic state. Of 99 adiabatic ionisation energies and affinities, 88 agree within 0.02 eV (about 0.2% of an ionisation energy, or 1% of an affinity), and 9 differ by over 0.1 eV. In 8 of those Psi4's total energies are the higher, as they would be if it stopped in a higher state. The median difference is 0.3 meV. ", "doubts": ["One determinant may give only part of the spin–orbit lowering of the free Ga⁻, so thresholds that produce it may be too high.", "Some of these results are doubtful; see the notes after them."], "ionisation": {"vertical_ionisation_energy": {"eV": {"ωB97M-V": 8.42, "PBE0-D3(BJ)": 8.39, "r²SCAN-D4": 8.37, "B2GP-PLYP-D3(BJ)": 8.5, "CCSD(T)": 8.53}, "agreement": "They agree on its sign, and span 0.16 eV (2% of ωB97M-V's).", "of_which_eV": {"spin–orbit": 0.0}}, "adiabatic_ionisation_energy": {"eV": {"ωB97M-V": 7.83, "PBE0-D3(BJ)": 7.77, "r²SCAN-D4": 7.86, "B2GP-PLYP-D3(BJ)": 7.85, "CCSD(T)": 7.97}, "agreement": "They agree on its sign, and span 0.20 eV (3% of ωB97M-V's).", "of_which_eV": {"zero-point": -0.06, "spin–orbit": 0.0}}, "the_ion's_relaxation_from_the_neutral's_structure_in_ωB97M-V_eV": -0.53, "the_orbital_that_is_emptied_in_ωB97M-V": {"percent_on": {"C 2p": 85, "Ga 4p": 7, "H 1s": 5}, "rms_radius_Å": 1.9, "without_that_electron_it_is_a": "doublet"}}, "attachment": {"notes": ["At the neutral's structure, Ga(MeCp)⁻ isn't bound in these calculations, so no vertical affinity is given.", "The lowest form found of Ga(MeCp)⁻ doesn't hold its electron in ωB97M-V."]}, "breaking": {"a_threshold_is": "The least energy that an electron has to bring, for two parts at rest in their lowest forms. An ion can appear later than that, since no barrier or rate of breaking is calculated, and attachment happens only at the molecule's resonances, which aren't calculated either. A negative threshold means that the step gives out energy. To break a bond into neutrals or an ion pair, an electron usually has to excite the molecule first, which can take several eV more than the energy given. Only the breaks that are listed were calculated, and another, such as one within a ligand or the loss of H2 or HX, may need less.", "breaks": [{"parts": [{"species": "Ga", "name": "gallium atom", "spins": {"Ga": "doublet", "Ga⁺": "singlet", "Ga⁻": "triplet"}, "in_ωB97M-V_eV": {"adiabatic ionisation energy": 5.92, "adiabatic electron affinity": 0.18}}, {"species": "MeCp", "name": "methylcyclopentadienyl radical", "spins": {"MeCp": "doublet", "MeCp⁺": "triplet", "MeCp⁻": "singlet"}, "in_ωB97M-V_eV": {"adiabatic ionisation energy": 8.0, "adiabatic electron affinity": 1.6}}], "thresholds": [{"bond dissociation energy at 0 K": "Ga(MeCp) → Ga + MeCp", "eV": {"ωB97M-V": 3.49, "PBE0-D3(BJ)": 3.48, "r²SCAN-D4": 3.46, "B2GP-PLYP-D3(BJ)": 3.64, "CCSD(T)": 3.58}, "agreement": "They agree on its sign, and span 0.18 eV (5% of ωB97M-V's).", "of_which_eV": {"zero-point": -0.11, "spin–orbit": -0.07}}, {"dissociative ionisation": "e⁻ + Ga(MeCp) → Ga⁺ + MeCp + 2 e⁻", "eV": {"ωB97M-V": 9.41, "PBE0-D3(BJ)": 9.52, "r²SCAN-D4": 9.63, "B2GP-PLYP-D3(BJ)": 9.58, "CCSD(T)": 9.56}, "agreement": "They agree on its sign, and span 0.22 eV (2% of ωB97M-V's).", "of_which_eV": {"zero-point": -0.11, "spin–orbit": 0.0}, "dissociation_energy_of_Ga(MeCp)⁺_into_these_in_ωB97M-V_eV": 1.58}, {"dissociative ionisation": "e⁻ + Ga(MeCp) → Ga + MeCp⁺ + 2 e⁻", "eV": {"ωB97M-V": 11.5, "PBE0-D3(BJ)": 11.38, "r²SCAN-D4": 11.31, "B2GP-PLYP-D3(BJ)": 11.52, "CCSD(T)": 11.67}, "agreement": "They agree on its sign, and span 0.36 eV (3% of ωB97M-V's).", "of_which_eV": {"zero-point": -0.08, "spin–orbit": -0.07}, "dissociation_energy_of_Ga(MeCp)⁺_into_these_in_ωB97M-V_eV": 3.66}, {"dissociative attachment": "e⁻ + Ga(MeCp) → Ga⁻ + MeCp", "eV": {"ωB97M-V": 3.32, "PBE0-D3(BJ)": 3.15, "r²SCAN-D4": 3.04, "B2GP-PLYP-D3(BJ)": 3.46, "CCSD(T)": 3.33}, "agreement": "They agree on its sign, and span 0.42 eV (13% of ωB97M-V's).", "of_which_eV": {"zero-point": -0.11, "spin–orbit": -0.02}}, {"dissociative attachment": "e⁻ + Ga(MeCp) → Ga + MeCp⁻", "eV": {"ωB97M-V": 1.89, "PBE0-D3(BJ)": 1.93, "r²SCAN-D4": 1.96, "B2GP-PLYP-D3(BJ)": 1.98, "CCSD(T)": 1.93}, "agreement": "They agree on its sign, and span 0.09 eV (5% of ωB97M-V's).", "of_which_eV": {"zero-point": -0.12, "spin–orbit": -0.07}}, {"ion pair": "e⁻ + Ga(MeCp) → Ga⁺ + MeCp⁻ + e⁻", "eV": {"ωB97M-V": 7.81, "PBE0-D3(BJ)": 7.97, "r²SCAN-D4": 8.12, "B2GP-PLYP-D3(BJ)": 7.93, "CCSD(T)": 7.9}, "agreement": "They agree on its sign, and span 0.31 eV (4% of ωB97M-V's).", "of_which_eV": {"zero-point": -0.12, "spin–orbit": 0.0}}]}], "notes": ["In ωB97M-V the lowest dissociative ionisation here is e⁻ + Ga(MeCp) → Ga⁺ + MeCp + 2 e⁻, at 9.41 eV. It's the lowest in the other methods too.", "In ωB97M-V the lowest dissociative attachment here is e⁻ + Ga(MeCp) → Ga + MeCp⁻, at 1.89 eV. It's the lowest in the other methods too."]}, "structures": [{"species": "Ga(MeCp)", "spin": "singlet", "in_ωB97X-D3(BJ)": {"parts": [{"part": "Ga", "count": 1, "Hirshfeld_charge_e": 0.14}, {"part": "MeCp", "count": 1, "distances_Å": {"Ga–C": [2.392, 2.392, 2.393, 2.393, 2.407]}, "Hirshfeld_charge_e": -0.14}], "zero_point_energy_eV": 3.039, "atoms_Å": "Ga 0.000 0.000 0.000; C -1.220 0.503 1.995; C -1.917 -0.553 1.346; C -2.160 -1.932 1.895; C -2.390 -0.043 0.105; C -1.997 1.320 -0.004; C -1.272 1.658 1.166; H -0.735 0.435 2.970; H -2.252 -2.675 1.088; H -1.342 -2.249 2.559; H -3.094 -1.960 2.481; H -2.964 -0.606 -0.633; H -2.208 1.983 -0.844; H -0.827 2.628 1.388"}}, {"species": "Ga(MeCp)⁺", "spin": "doublet", "⟨S²⟩_in_ωB97M-V": 0.76, "starts_relaxed": {"by the learned potential": 14, "by DFT": 3}, "in_ωB97X-D3(BJ)": {"parts": [{"part": "Ga", "count": 1, "Hirshfeld_charge_e": 0.52, "Hirshfeld_spin": 0.08}, {"part": "MeCp", "count": 1, "distances_Å": {"Ga–C": [2.699, 2.7, 2.724, 2.731, 2.731]}, "Hirshfeld_charge_e": 0.48, "Hirshfeld_spin": 0.92}], "zero_point_energy_eV": 2.984, "atoms_Å": "Ga 0.000 0.000 0.000; C -1.610 1.636 1.420; C -1.761 0.336 2.052; C -1.383 -0.014 3.441; C -2.409 -0.546 1.090; C -2.723 0.204 -0.028; C -2.221 1.579 0.179; H -1.169 2.516 1.892; H -1.128 -1.079 3.542; H -0.563 0.615 3.817; H -2.256 0.167 4.097; H -2.670 -1.589 1.273; H -3.266 -0.139 -0.911; H -2.338 2.403 -0.528"}}], "notes_on_the_results": {"doubts": ["The methods disagree on the spin of MeCp⁺: the singlet is lower in ωB97M-V, by up to 0.04 eV. The relaxed MeCp⁺ is taken as the triplet in every method."]}, "run_times": ["ωB97X-D3(BJ) relaxations of a neutral species, with its vibrations, and its single points in four functionals and with spin–orbit coupling, and its ions at that structure, its Hartree–Fock orbitals and its dipole in small fields, in PySCF (14 atoms): 583 s on 8 vCPUs (Intel Xeon).", "CCSD(T) in a quadruple-zeta basis, in PySCF, 3 runs (14 atoms): 406 to 4,099 s each on 16 vCPUs (AMD EPYC).", "search over the ions' shapes, conformers and spins, with the learned potential OrbMol-v2, 2 runs (13 to 14 atoms): 32 to 146 s each on 4 vCPUs (AMD EPYC).", "ωB97X-D3(BJ) relaxations of a cation, with its vibrations, and its single points in four functionals and with spin–orbit coupling, in PySCF (14 atoms): 529 s on 8 vCPUs (AMD EPYC).", "ωB97X-D3(BJ) relaxations of an anion, in PySCF (14 atoms): 1,100 s on 8 vCPUs (AMD EPYC).", "ωB97X-D3(BJ) relaxations of a neutral species, with its vibrations, and its single points in four functionals and with spin–orbit coupling, and its ions at that structure, its Hartree–Fock orbitals and its dipole in small fields, in PySCF, 2 runs (1 to 13 atoms): 36 to 669 s each on 4 vCPUs (AMD EPYC).", "CCSD(T) in a quadruple-zeta basis, in PySCF, 3 runs (1 atoms): 9 to 18 s each on 4 vCPUs (AMD EPYC).", "ωB97X-D3(BJ) relaxations of a cation, with its vibrations, and its single points in four functionals and with spin–orbit coupling, in PySCF, 2 runs (1 to 13 atoms): 10 to 481 s each on 4 vCPUs (AMD EPYC).", "ωB97X-D3(BJ) relaxations of an anion, with its vibrations, and its single points in four functionals and with spin–orbit coupling, in PySCF, 2 runs (1 to 13 atoms): 19 to 534 s each on 4 vCPUs (AMD EPYC).", "CCSD(T) in a quadruple-zeta basis, in PySCF, 6 runs (13 atoms): 183 to 767 s each on 8 vCPUs (AMD EPYC)."]}